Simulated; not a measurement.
{"title": "A matched pair for the selective deposition of Mo: MoCl₅, with AcOH as the inhibitor, on oxidised Mo and on SiO₂", "precursor": "MoCl₅ [molybdenum pentachloride]", "inhibitor": "AcOH [acetic acid]", "co-reactant": "H₂ [hydrogen]", "series": ["Selective deposition: MoCl₅ [molybdenum pentachloride], after AcOH [acetic acid], on two surfaces. The first is each member in turn, and the second is amorphous SiO₂ with 4.1 OH per nm²", "Selective deposition: MoCl₅ [molybdenum pentachloride], after each inhibitor, on two surfaces. The first is amorphous MoO₃ with 4.1 OH per nm² (a model of molybdenum's native oxide), and the second is amorphous SiO₂ with 4.1 OH per nm²"], "method": "Plane-wave PAW DFT, on periodic slabs. Learned potentials quenched any glass and proposed the poses and paths, and r²SCAN+rVV10 refined the lowest, so it gives the structures, bond lengths and charges. The other functionals' energies are single points on those structures, with hybrids only where the slab has a gap. A lower pose or path may exist, and only a few sorts of first reaction were searched. On a layer those were up to three sorts at what is left of the surface, and one attack on the inhibitor.", "known_errors": "Such calculations failed our test of whether they predict a measured selectivity. A kinetic rule, which we fixed beforehand, turned their energies into a call of growth on one surface, on the other, or with no selectivity. It was right for 22 of 50 published cases (44%), where always saying “no selectivity” is right for 25. Of the 25 selective cases it got 6 and had 3 backwards, and it called 9 of the other 25 selective. Where all the functionals agreed it was right for 19 of 38. On 24 further cases it got 11, as does that same guess. This tests the slabs, the energies and that rule together, and says nothing of any one energy's accuracy. The simpler comparisons of rates that are given here weren't tested themselves, and neither they nor the methods' agreement should be read as a forecast of whether or where a film grows. Each surface is one small, ideal patch, which is taken to stay as it is. A rate is that of the most reactive site that was found, however scarce, so a face with few such sites can seem as reactive as one with many. Steps, grain boundaries, dirt, later reactions, the precursor's decomposition in the gas and the growth of nuclei are left out, so a ratio of first steps' rates isn't a film's selectivity. This method's transition states missed our check against measurements: r²SCAN+rVV10 put 18 of 19, mostly of small molecules on silicon and metals, lower against the gas than experiments do, and was off by 0.38 eV on average (76% of their mean size, or 3.7 decades in a rate at 250 °C), and rev-vdW-DF2 by 0.30 eV (59%). A second check judged r²SCAN+rVV10's mean errors by pass marks that we fixed beforehand. Its measurements are mostly of small molecules, and its desorptions mostly of weakly bound ones, near 200 K. The 55 free-energy barriers to desorption from metals were 22% off, mostly too high, which passes, but is no better than guessing one value for all (rev-vdW-DF2 was 30% off, mostly too low, and misses). Without Au and Ag r²SCAN+rVV10's error is 32%, which would miss. The 31 on bare oxides and graphite were 18% off, which passes (rev-vdW-DF2 was 29% off, and misses). The 20 prefactors of desorption were 1.5 decades off, mostly too high, which only just passes, but is no better than guessing one value for all. The 16 free-energy barriers to a first reaction on metals were 26% off, mostly too low, which misses (rev-vdW-DF2 was 26% off, mostly too low, and misses). The 14 free-energy barriers to a layer's decomposition on metals were 51% off, mostly too high, which misses, and is no better than guessing one value for all (rev-vdW-DF2 was 50% off, and misses). The worst was four times too high, in a perfect layer that left its fragments no free site, and 3 more layers gave no value. The 10 chances that a precursor reacts at a collision were 4.2 decades off, too high in 8, which misses, and is no better than guessing one value for all (rev-vdW-DF2 was 4.0 decades off, too high in 8, and misses). About half of those references are our estimates from the dose that saturates a face, whereas the calculation is for its best site. The 12 chances that H₂ or CH₄ reacts at a collision with a metal were 1.6 decades off, too high in 12, which passes (rev-vdW-DF2 was 1.0 decades off, too high in 10, and passes). The 43 full layers' densities were 27% off, which misses. On metals the outcome was right for 42 of 43 molecules that react on heating, and 18 of 27 that leave whole, which misses. Another 5 of its slowest cases hadn't ended. No rate was checked for a precursor of Mo, Ru or Hf, on a native oxide, or for any precursor on a layer. The SiO₂ slab isn't in its lowest form. The values here count from the slab as it was prepared, unless they say otherwise.", "definitions": "Energies are electronic ones, in eV, with no zero-point term. A binding energy, a top and a reaction energy count from the surface and the molecule apart, and are negative where they lie lower. A reaction's top is its highest saddle, or what stands in for one, and its products may lie higher still. Its barrier is that top above the whole molecule's bound state, as it's given. No barrier was searched between that state and the gas or a path's start, so the desorption barrier is taken as the binding's size. A reaction's values are those of the site where its path was followed, and its product may lie lower at another. A table of the fastest reaction's rates takes each method's own fastest at each temperature. But on a layer each reaction's way in from the gas was followed too, and gives the top where it's the harder step. A layer's loss counts from the intact layer, with any co-reactant apart. It's that of one of the better-held molecules, so a weaker one may go sooner, and the last ones later. A method that has no value for it is given r²SCAN+rVV10's in the fates. Those and the uptakes are a freshly dosed layer's, before any co-reactant. A star marks what is bound to the surface, and ·H a molecule or ligand that has taken up a hydrogen.", "rates": {"about": "Rates are by transition-state theory, from each named method's energies on r²SCAN+rVV10's structures, with a value for each temperature. The spread is the range of the methods' logarithms. rev-vdW-DF2 and optB88-vdW are close kin, so their agreement shows little. Gases are ideal, with their translation, rigid rotation, symmetry number and spin. Calculated vibrations are r²SCAN+rVV10's harmonic ones, of the whole molecule and of the surface's light atoms that it engages. A small imaginary one counts as real, and any under 50 cm⁻¹ is raised to that. Vibrations from the clean face are r²SCAN+rVV10's harmonic ones for the same sort of state without the inhibitor, so they leave out any entropy that crowding takes. Estimated vibrations come from a rule of ours, which turns a gas's rigid motions into soft vibrations and is fitted to calculated ones, so their prefactors are only typical ones. On 919 calculated states, most of them outside that fit, it misses the free energy's thermal part by 12% on average (about 13-fold in a rate at 280 °C), and by far more with bulky ligands, so it's shifted to match a like calculated state where there is one. Every site is taken to cover 0.2 nm², to match the calculated one, to ignore its neighbours and to trap each molecule that strikes it while it's empty. Desorption follows from that by detailed balance. “At once” marks a constant over kT/h, about 10¹³ s⁻¹, where this theory fails and no spread is given. A reaction's rate is how fast an unreacted site is converted for good, if that were its only reaction. A product can fall back until its by-product leaves, or until a further step uses it up, which is assumed to take a second. Only the time that a site spends unreacted is counted, so a rate can exceed that step's. A layer's group that leaves as a molecule counts as lost only once it's in the gas. The rate includes the wait for a molecule, so it can't exceed the collisions, and methods that all reach that limit may still differ on the barrier. Tunnelling, other conformers and a weakly bound molecule's free gliding are left out, so the spread isn't the whole error. These are single steps on an ideal face, and not rates of growth.", "celsius": [250, 400, 550], "pressures_Pa": {"precursor": 10, "inhibitor": 100, "co-reactant": 100}}, "surfaces": {"oxidised Mo": {"is": "amorphous MoO₃ with 4.1 OH per nm² (a model of molybdenum's native oxide)", "note": "This is one patch of 1.5 nm² of one glass, whose sites differ from each other and from other patches'. It has a hollow about 5 Å deep. All of its Mo is Mo(VI), where a real native oxide has lower oxides and the metal beneath it, which can take or give electrons.", "slab's_band_edges_from_the_vacuum_eV": {"r²SCAN+rVV10": {"highest_filled": -8.36, "lowest_empty": -6.07}, "HSE06-D3(BJ)": {"highest_filled": -9.15, "lowest_empty": -5.84}}}, "SiO₂": {"is": "amorphous SiO₂ with 4.1 OH per nm²", "note": "This is one patch of 1.5 nm² of one glass, whose sites differ from each other and from other patches'. It has strained small rings, and hollows about 5 Å deep.", "slab's_band_edges_from_the_vacuum_eV": {"r²SCAN+rVV10": {"highest_filled": -8.15, "lowest_empty": -1.93}, "HSE06-D3(BJ)": {"highest_filled": -9.09, "lowest_empty": -1.75}}}}, "precursor_on_the_clean_surfaces": {"oxidised Mo": {"cell": "1.46 nm², 105 atoms before the gas, 1×1 k-points and 540 eV", "doubts": ["Some of these results are doubtful; see the notes after them."], "whole_molecule": {"held_by": "1 bond between its Mo and the face's O and 2 hydrogen bonds between its Cl and the face's H", "shortest_distances_Å": {"its Mo to the face's O": 2.08, "its Cl to the face's H": 2.13}, "its_most_stretched_bond": "Mo–Cl, by 7%", "bader_charge_of_the_bound_molecule_e": 0.04, "binding_energy_eV": {"r²SCAN+rVV10": -1.14, "rev-vdW-DF2": -1.0, "optB88-vdW": -1.2, "HSE06-D3(BJ)": -0.95, "spread": "0.25 eV (22%)"}, "vibrations": "calculated", "desorption": {"log10_prefactor_per_second_at_400_C": 17.2, "log10_rate_constant_per_second": {"r²SCAN+rVV10": [7.4, 9.6, 11.0], "rev-vdW-DF2": [8.7, 10.7, 11.8], "optB88-vdW": [6.8, 9.2, 10.6], "HSE06-D3(BJ)": [9.3, 11.1, 12.2], "spread": [2.5, 1.9, 1.6]}}}, "fastest_reaction_by_r²SCAN+rVV10_at_400_C": {"equation": "O–H* + MoCl₅ → O–MoCl₄* + HCl, with that O pulled off the face", "doubts": ["Some of these results are doubtful; see the notes after them."], "sort": "exchange of its Cl with the face's O–H", "lengths_at_its_top_Å": {"O–H, parting": 2.06, "H–Cl, forming": 1.31, "Mo–O, forming": 1.81}, "reaction_energy_with_the_by_product_in_the_gas_eV": {"r²SCAN+rVV10": -0.78, "rev-vdW-DF2": -0.79, "optB88-vdW": -0.9}, "vibrations": "calculated and estimated", "log10_prefactor_per_second_at_400_C": 13.0, "notes_on_the_results": {"doubts": ["A constrained structure stands in for its transition state, so its rate is rough."]}}, "other_reactions": [{"equation": "MoCl₅ → MoCl₄* + Cl*", "doubts": ["Some of these results are doubtful; see the notes after them."], "r²SCAN+rVV10": {"reaction_energy_eV": -1.24}, "notes_on_the_results": {"doubts": ["Its top is a constrained structure, and no saddle.", "At 400 °C its product mostly falls back.", "Its reaction energy is that of a lower form of the product, to which no way was calculated."]}}], "notes_on_the_results": {"doubts": ["D3's coefficients for Mo switch near these structures, by a step of about 0.18 eV for each such atom, so HSE06-D3(BJ)'s values are less sure."]}}, "SiO₂": {"whole_molecule": {"held_by": "1 bond between its Mo and the face's O and 1 hydrogen bond between its Cl and the face's H", "shortest_distances_Å": {"its Mo to the face's O": 2.28, "its Cl to the face's H": 2.11}, "bader_charge_of_the_bound_molecule_e": -0.04, "binding_energy_eV": {"r²SCAN+rVV10": -1.08, "rev-vdW-DF2": -0.9, "optB88-vdW": -1.18, "HSE06-D3(BJ)": -1.15, "spread": "0.28 eV (26%)"}, "vibrations": "calculated", "desorption": {"log10_prefactor_per_second_at_400_C": 17.6, "log10_rate_constant_per_second": {"r²SCAN+rVV10": [8.3, 10.4, 11.7], "rev-vdW-DF2": [10.0, 11.7, 12.8], "optB88-vdW": [7.4, 9.7, 11.1], "HSE06-D3(BJ)": [7.6, 9.9, 11.3], "spread": [2.6, 2.0]}}}, "fastest_reaction_by_r²SCAN+rVV10_at_400_C": {"equation": "O–H* + MoCl₅ → O–MoCl₄* + HCl", "doubts": ["Some of these results are doubtful; see the notes after them."], "sort": "exchange of its Cl with the face's O–H", "lengths_at_its_top_Å": {"O–H, parting": 1.83, "H–Cl, forming": 1.31, "Mo–O, forming": 1.96}, "reaction_energy_with_the_by_product_in_the_gas_eV": {"r²SCAN+rVV10": -0.2, "rev-vdW-DF2": -0.15, "optB88-vdW": -0.4, "HSE06-D3(BJ)": -0.35, "spread": "0.25 eV (125%)"}, "the_same_with_the_product_settled_to_a_lower_form_which_the_rates_do_not_use_eV": {"r²SCAN+rVV10": -0.67, "rev-vdW-DF2": -0.5, "optB88-vdW": -0.65, "HSE06-D3(BJ)": -0.72, "spread": "0.22 eV (33%)"}, "desorption_barrier_of_the_by_product_eV": {"r²SCAN+rVV10": 0.34, "rev-vdW-DF2": 0.31, "optB88-vdW": 0.4, "HSE06-D3(BJ)": 0.37, "spread": "0.09 eV (26%)"}, "vibrations": "calculated", "log10_prefactor_per_second_at_400_C": 13.3, "notes_on_the_results": {"doubts": ["Another proposed path, which might be lower, came to nothing in DFT."]}}, "other_reactions": [{"equation": "MoCl₅ → MoCl₄* + Cl*", "no_result": "DFT followed it, but its top, its product or its rate was unsound, so its values are left out. As calculated it wasn't clearly faster than those that are given, though it might be."}]}}, "inhibitor_on_the_clean_surfaces": {"oxidised Mo": {"cell": "1.46 nm², 105 atoms before the gas, 1×1 k-points and 540 eV", "doubts": ["Some of these results are doubtful; see the notes after them."], "whole_molecule": {"held_by": "2 hydrogen bonds between its O and the face's H and 1 hydrogen bond between its H and the face's O", "shortest_distances_Å": {"its O to the face's H": 1.61, "its H to the face's O": 1.65}, "bader_charge_of_the_bound_molecule_e": 0.04, "binding_energy_eV": {"r²SCAN+rVV10": -1.16, "rev-vdW-DF2": -1.04, "optB88-vdW": -1.15, "HSE06-D3(BJ)": -0.92, "ωB97M-V": -1.0, "spread": "0.24 eV (21%)"}, "vibrations": "calculated", "desorption": {"log10_prefactor_per_second_at_400_C": 17.3, "log10_rate_constant_per_second": {"r²SCAN+rVV10": [7.3, 9.5, 10.9], "rev-vdW-DF2": [8.5, 10.5, 11.7], "optB88-vdW": [7.4, 9.6, 11.0], "HSE06-D3(BJ)": [9.6, 11.3, 12.4], "ωB97M-V": [8.9, 10.8, 12.0], "spread": [2.3, 1.8, 1.5]}}}, "fastest_reaction_by_r²SCAN+rVV10_at_400_C": {"equation": "OH* + AcOH → OAc* + H₂O", "doubts": ["Some of these results are doubtful; see the notes after them."], "sort": "condensation of its O–H with the face's O–H group", "lengths_at_its_top_Å": {"O–H, parting": 1.12, "H–O, forming": 1.28, "Mo–O, forming": 2.06}, "desorption_barrier_of_the_by_product_eV": {"r²SCAN+rVV10": 0.59, "rev-vdW-DF2": 0.5, "optB88-vdW": 0.53, "HSE06-D3(BJ)": 0.48, "ωB97M-V": 0.5, "spread": "0.11 eV (19%)"}, "vibrations": "calculated", "log10_prefactor_per_second_at_400_C": 12.3, "notes_on_the_results": {"doubts": ["Another proposed path, which might be lower, came to nothing in DFT."]}}, "other_reactions": [{"equation": "AcOH → OAc* + H*, by O–H scission", "doubts": ["Some of these results are doubtful; see the notes after them."], "r²SCAN+rVV10": {"reaction_energy_eV": -0.59}, "notes_on_the_results": {"doubts": ["At 400 °C its product mostly falls back.", "Another proposed path, which might be lower, came to nothing in DFT."]}}], "notes_on_the_results": {"doubts": ["D3's coefficients for Mo switch near these structures, by a step of about 0.17 eV for each such atom, so HSE06-D3(BJ)'s values are less sure."]}}, "SiO₂": {"whole_molecule": {"held_by": "2 hydrogen bonds between its O and the face's H and 1 hydrogen bond between its H and the face's O", "shortest_distances_Å": {"its O to the face's H": 1.74, "its H to the face's O": 1.82}, "bader_charge_of_the_bound_molecule_e": 0.03, "binding_energy_eV": {"r²SCAN+rVV10": -1.1, "rev-vdW-DF2": -1.05, "optB88-vdW": -1.18, "HSE06-D3(BJ)": -1.12, "ωB97M-V": -1.06, "spread": "0.13 eV (12%)"}, "vibrations": "calculated", "desorption": {"log10_prefactor_per_second_at_400_C": 17.6, "log10_rate_constant_per_second": {"r²SCAN+rVV10": [8.2, 10.3, 11.6], "rev-vdW-DF2": [8.7, 10.7, 11.9], "optB88-vdW": [7.4, 9.7, 11.1], "HSE06-D3(BJ)": [8.0, 10.2, 11.5], "ωB97M-V": [8.6, 10.6, 11.8], "spread": [1.3, 1.0, 0.8]}}}, "fastest_reaction_by_r²SCAN+rVV10_at_400_C": {"equation": "OH* + AcOH → OAc* + H₂O", "sort": "condensation of its O–H with the face's O–H group", "lengths_at_its_top_Å": {"O–H, parting": 1.17, "Si–O, parting": 1.78, "H–O, forming": 1.22, "Si–O, forming": 1.84}, "the_same_with_the_product_settled_to_a_lower_form_which_the_rates_do_not_use_eV": {"r²SCAN+rVV10": -0.14, "rev-vdW-DF2": -0.14, "optB88-vdW": -0.2, "HSE06-D3(BJ)": -0.17, "ωB97M-V": -0.16, "spread": "0.06 eV (43%)"}, "desorption_barrier_of_the_by_product_eV": {"r²SCAN+rVV10": 0.55, "rev-vdW-DF2": 0.53, "optB88-vdW": 0.59, "HSE06-D3(BJ)": 0.54, "ωB97M-V": 0.48, "spread": "0.11 eV (20%)"}, "vibrations": "calculated", "log10_prefactor_per_second_at_400_C": 12.3}, "other_reactions": [{"equation": "AcOH → OAc* + H*, by O–H scission, opening one of the face's Si–O bonds", "doubts": ["Its top is the highest structure on the lowest way through all that DFT's search calculated, and may be no true saddle.", "Some of these results are doubtful; see the notes after them."], "r²SCAN+rVV10": {"reaction_energy_eV": -0.92}, "notes_on_the_results": {"doubts": ["At 400 °C its product mostly falls back.", "Its top has no imaginary vibration among the atoms that were moved, so it's very flat, or needs more of the face to move."]}}]}}, "inhibitor_layers": {"oxidised Mo": {"form": "a layer of C₂H₃O₂ from AcOH, held by O–Mo and C–Mo bonds, in place of some of the face's OH (AcOH + OH* → C₂H₃O₂* + H₂O)", "doubts": ["Some of these results are doubtful; see the notes after them."], "molecules_in_the_cell": 6, "molecules_per_nm2": 4.1, "height_Å": 1.6, "bonds_to_the_face": {"C–Mo": {"for_each_molecule": 0.3, "mean_Å": 2.57}, "O–Mo": {"for_each_molecule": 2.0, "mean_Å": 2.15}}, "share_of_the_face_hidden_from_above": 0.68, "widest_opening_from_above_Å": 3.6, "widest_opening_with_one_missing_Å": 3.4, "energy_of_adding_the_first_eV": {"r²SCAN+rVV10": -0.12, "rev-vdW-DF2": -0.08, "optB88-vdW": -0.16, "HSE06-D3(BJ)": -0.12, "ωB97M-V": -0.06, "spread": "0.10 eV (83%)"}, "loss_by_H₂": {"equation": "C₂H₃O₂* + H₂ → AcOH + H*", "doubts": ["An estimate of a top's vibrations is raised by 0.15 eV at 500 K, which is the median excess of the calculated ones in like losses.", "Some of these results are doubtful; see the notes after them."], "reaction_energy_with_the_by_product_in_the_gas_eV": {"r²SCAN+rVV10": 1.06, "rev-vdW-DF2": 0.89, "optB88-vdW": 1.08, "HSE06-D3(BJ)": 0.45, "ωB97M-V": 0.78, "spread": "0.63 eV (59%)"}, "vibrations": "calculated and estimated", "log10_rate_per_molecule_per_second": {"r²SCAN+rVV10": [-9.5, -6.6, -4.7], "rev-vdW-DF2": [-10.9, -7.6, -5.6], "optB88-vdW": [-10.3, -7.2, -5.2], "HSE06-D3(BJ)": [-6.5, -4.3, -2.8], "ωB97M-V": [-10.1, -7.1, -5.1], "spread": [4.4, 3.3, 2.8]}, "notes_on_the_results": {"doubts": ["A constrained structure stands in for its transition state, so its rate is rough.", "D3's coefficients for Mo switch near these structures, by a step of about 0.17 eV for each such atom, so HSE06-D3(BJ)'s values are less sure.", "The layer is crowded, in that its weakest molecule gains 0.6 eV less than a lone one in r²SCAN+rVV10. Any one molecule's loss can relieve that, so a fast loss may only thin the layer."]}}, "notes_on_the_results": {"doubts": ["At 200 °C, with the inhibitor at 100 Pa and what it gives off at 0.1 Pa, this layer's free energy is about 0.5 eV a cell above that of a layer of 2 molecules, by r²SCAN+rVV10 and a lone molecule's thermal terms. So it would fill only with more of the inhibitor, or less of that gas.", "D3's coefficients for Mo switch near these structures, by a step of about 0.17 eV for each such atom, so HSE06-D3(BJ)'s values are less sure."]}}, "SiO₂": {"form": "a layer of C₂H₃O₂ from AcOH, held by O–Si bonds, in place of some of the face's OH (AcOH + OH* → C₂H₃O₂* + H₂O)", "molecules_in_the_cell": 5, "molecules_per_nm2": 3.4, "height_Å": 2.2, "bonds_to_the_face": {"O–Si": {"for_each_molecule": 1.0, "mean_Å": 1.65}}, "hydrogen_bonds": {"the face's O–H to its O": {"for_each_molecule": 0.2, "mean_Å": 1.73}}, "share_of_the_face_hidden_from_above": 0.6, "widest_opening_from_above_Å": 4.5, "widest_opening_with_one_missing_Å": 7.0, "face's_protons_left_in_the_cell": {"O–H": 1}, "energy_of_adding_the_first_eV": {"r²SCAN+rVV10": -0.14, "rev-vdW-DF2": -0.14, "optB88-vdW": -0.2, "HSE06-D3(BJ)": -0.17, "ωB97M-V": -0.16, "spread": "0.06 eV (43%)"}, "loss_by_heat": {"equation": "C₂H₃O₂* + H* → AcOH", "doubts": ["Some of these results are doubtful; see the notes after them."], "reaction_energy_with_the_by_product_in_the_gas_eV": {"r²SCAN+rVV10": 1.58, "rev-vdW-DF2": 1.35, "optB88-vdW": 1.54, "HSE06-D3(BJ)": 1.57, "ωB97M-V": 1.6, "spread": "0.25 eV (16%)"}, "vibrations": "calculated", "log10_rate_per_molecule_per_second": {"r²SCAN+rVV10": [3.3, 5.9, 7.3], "rev-vdW-DF2": [4.8, 6.9, 8.1], "optB88-vdW": [3.9, 6.5, 7.9], "HSE06-D3(BJ)": [2.8, 5.3, 6.8], "ωB97M-V": [3.3, 5.8, 7.3], "spread": [2.0, 1.6, 1.3]}, "notes_on_the_results": {"doubts": ["The step C₂H₃O₂* + H* → AcOH uses up a cell's 1 remaining acidic H, so by itself it can take at most 1 of its 5 molecules, and only thins the layer.", "The layer is crowded, in that its weakest molecule gains 0.3 eV less than a lone one in r²SCAN+rVV10. Any one molecule's loss can relieve that, so a fast loss may only thin the layer."]}}, "loss_by_H₂": {"equation": "C₂H₃O₂* + H₂ → AcOH + H*", "doubts": ["Some of these results are doubtful; see the notes after them."], "reaction_energy_with_the_by_product_in_the_gas_eV": {"r²SCAN+rVV10": 1.15, "rev-vdW-DF2": 1.04, "optB88-vdW": 1.22, "HSE06-D3(BJ)": 1.04, "ωB97M-V": 1.14, "spread": "0.18 eV (16%)"}, "vibrations": "calculated", "log10_rate_per_molecule_per_second": {"r²SCAN+rVV10": [-12.8, -9.3, -7.0], "rev-vdW-DF2": [-12.8, -9.2, -7.0], "optB88-vdW": [-13.4, -9.7, -7.4], "HSE06-D3(BJ)": [-13.0, -9.4, -7.1], "ωB97M-V": [-14.5, -10.6, -8.1], "spread": [1.1]}, "notes_on_the_results": {"doubts": ["The layer is crowded, in that its weakest molecule gains 0.3 eV less than a lone one in r²SCAN+rVV10. Any one molecule's loss can relieve that, so a fast loss may only thin the layer."]}}}}, "precursor_on_a_full_layer": {"oxidised Mo": {"cell": "1.46 nm², with 135 atoms in the slab and its layer, 1×1 k-points and a cutoff of 540 eV", "doubts": ["Some of these results are doubtful; see the notes after them."], "not_searched": ["The layer leaves no site for exchange of its Cl with the face's O–H."], "whole_molecule": {"held_by": "bonding of its Mo to the face's O", "shortest_distances_Å": {"its Mo to the face's O": 2.06}, "height_of_its_Mo_above_the_undisturbed_layer's_highest_heavy_atom_Å": 0.9, "bader_charge_of_the_bound_molecule_e": -0.06, "binding_energy_eV": {"r²SCAN+rVV10": -1.07, "rev-vdW-DF2": -0.98, "optB88-vdW": -1.2, "HSE06-D3(BJ)": -0.94, "spread": "0.26 eV (24%)"}, "vibrations": "estimated", "desorption": {"log10_prefactor_per_second_at_400_C": 17.4, "log10_rate_constant_per_second": {"r²SCAN+rVV10": [8.4, 10.5, 11.7], "rev-vdW-DF2": [9.3, 11.2, 12.3], "optB88-vdW": [7.2, 9.5, 10.9], "HSE06-D3(BJ)": [9.7, 11.4, 12.5], "spread": [2.5, 1.9, 1.6]}}}, "notes_on_the_results": {"doubts": ["The search met a form of the layer that lies 0.27 eV below the one that it was given, and its energies count from that.", "D3's coefficients for Mo switch near these structures, by a step of about 0.17 eV for each such atom, so HSE06-D3(BJ)'s values are less sure."]}}, "SiO₂": {"note": "These take the layer as given, though r²SCAN+rVV10 doesn't show it to stay at 250 or 400 or 550 °C.", "not_searched": ["The clean face's reaction MoCl₅ → MoCl₄* + Cl* wasn't searched here."], "whole_molecule": {"held_by": "bonding of its Mo to an inhibitor's O", "shortest_distances_Å": {"its Mo to an inhibitor's O": 2.13}, "height_of_its_Mo_above_the_undisturbed_layer's_highest_heavy_atom_Å": 0.5, "bader_charge_of_the_bound_molecule_e": -0.12, "binding_energy_eV": {"r²SCAN+rVV10": -1.18, "rev-vdW-DF2": -0.99, "optB88-vdW": -1.22, "HSE06-D3(BJ)": -1.16, "spread": "0.23 eV (19%)"}, "vibrations": "estimated", "desorption": {"log10_prefactor_per_second_at_400_C": 17.6, "log10_rate_constant_per_second": {"r²SCAN+rVV10": [6.7, 9.2, 10.7], "rev-vdW-DF2": [8.5, 10.6, 11.8], "optB88-vdW": [6.4, 8.9, 10.5], "HSE06-D3(BJ)": [6.9, 9.3, 10.8], "spread": [2.1, 1.3]}}}, "other_reactions": [{"equation": "O–H* + MoCl₅ → O–MoCl₄* + HCl", "r²SCAN+rVV10": {"reaction_energy_with_the_by_product_in_the_gas_eV": 0.45}}]}}, "precursor_on_a_layer_with_one_molecule_missing": {"oxidised Mo": {"cell": "1.46 nm², with 130 atoms in the slab and its layer, 1×1 k-points and a cutoff of 540 eV", "doubts": ["Some of these results are doubtful; see the notes after them."], "whole_molecule": {"held_by": "bonding of its Mo to the face's O", "shortest_distances_Å": {"its Mo to the face's O": 2.06}, "height_of_its_Mo_above_the_undisturbed_layer's_highest_heavy_atom_Å": 0.9, "bader_charge_of_the_bound_molecule_e": -0.03, "binding_energy_eV": {"r²SCAN+rVV10": -0.98, "rev-vdW-DF2": -0.9, "optB88-vdW": -1.1, "HSE06-D3(BJ)": -0.87, "spread": "0.23 eV (23%)"}, "vibrations": "estimated", "desorption": {"log10_prefactor_per_second_at_400_C": 17.4, "log10_rate_constant_per_second": {"r²SCAN+rVV10": [9.3, 11.1, 12.3], "rev-vdW-DF2": [10.1, 11.7, 12.7], "optB88-vdW": [8.2, 10.3, 11.5], "HSE06-D3(BJ)": [10.4, 11.9, 12.9], "spread": [2.2, 1.6]}}}, "other_reactions": [{"equation": "[C₂H₃O₂]* + MoCl₅ → Cl* + [C₂H₃O₂]MoCl₄*, where the inhibitor's group is in square brackets", "doubts": ["Some of these results are doubtful; see the notes after them."], "r²SCAN+rVV10": {"reaction_energy_eV": -0.67}, "notes_on_the_results": {"doubts": ["At 400 °C its product mostly falls back.", "Its saddle wasn't followed down to the reactants and the products.", "The search met a form of the layer that lies 0.23 eV below the one that it was given, and its energies count from that."]}}], "notes_on_the_results": {"doubts": ["The search met a form of the layer that lies 0.23 eV below the one that it was given, and its energies count from that.", "D3's coefficients for Mo switch near these structures, by a step of about 0.17 eV for each such atom, so HSE06-D3(BJ)'s values are less sure."]}}, "SiO₂": {"note": "These take the layer as given, though r²SCAN+rVV10 doesn't show it to stay at 250 or 400 or 550 °C.", "not_searched": ["The clean face's reaction MoCl₅ → MoCl₄* + Cl* wasn't searched here."], "whole_molecule": {"held_by": "bonding of its Mo to an inhibitor's O", "shortest_distances_Å": {"its Mo to an inhibitor's O": 2.14}, "height_of_its_Mo_above_the_undisturbed_layer's_highest_heavy_atom_Å": 0.5, "bader_charge_of_the_bound_molecule_e": -0.11, "binding_energy_eV": {"r²SCAN+rVV10": -1.14, "rev-vdW-DF2": -0.94, "optB88-vdW": -1.15, "HSE06-D3(BJ)": -1.1, "spread": "0.21 eV (18%)"}, "vibrations": "estimated", "desorption": {"log10_prefactor_per_second_at_400_C": 17.7, "log10_rate_constant_per_second": {"r²SCAN+rVV10": [6.8, 9.3, 10.8], "rev-vdW-DF2": [8.7, 10.8, 12.0], "optB88-vdW": [6.8, 9.2, 10.8], "HSE06-D3(BJ)": [7.2, 9.6, 11.1], "spread": [1.9, 1.6, 1.2]}}}, "fastest_reaction_by_r²SCAN+rVV10_at_400_C": {"equation": "O–H* + MoCl₅ → O–MoCl₄* + HCl", "sort": "exchange of its Cl with the face's O–H", "lengths_at_its_top_Å": {"O–H, parting": 1.38, "H–Cl, forming": 1.45, "Mo–O, forming": 2.04}, "reaction_energy_with_the_by_product_in_the_gas_eV": {"r²SCAN+rVV10": -0.22, "rev-vdW-DF2": -0.12, "optB88-vdW": -0.33, "HSE06-D3(BJ)": -0.41, "spread": "0.29 eV (132%)"}, "desorption_barrier_of_the_by_product_eV": {"r²SCAN+rVV10": 0.2, "rev-vdW-DF2": 0.21, "optB88-vdW": 0.27, "HSE06-D3(BJ)": 0.22, "spread": "0.07 eV (35%)"}, "vibrations": "calculated and from the clean face and estimated", "log10_prefactor_per_second_at_400_C": 13.2}, "other_reactions": [{"equation": "[C₂H₃O₂]* + MoCl₅ → Cl* + [C₂H₃O₂]MoCl₄, where the inhibitor's group is in square brackets", "doubts": ["Some of these results are doubtful; see the notes after them."], "r²SCAN+rVV10": {"reaction_energy_with_the_by_product_in_the_gas_eV": -0.09}, "notes_on_the_results": {"doubts": ["Its saddle wasn't followed down to the reactants and the products.", "Its saddle is so flat that the precursor's and the reacting atoms' vibrations show no unstable mode, so it may be only a shoulder."]}}]}}, "comparison": {"about": "These are calculated steps on ideal slabs, and no forecast of whether or where a film grows, even where the methods agree. A rule that we built on such steps called 22 of 50 published cases of selective deposition rightly (44%), where always saying “no selectivity” gets 25. What follows comes from the same states as the rates above. The precursor's uptake is how often an empty site gains it for at least a second. Where the bound molecule stays that long, every collision is assumed to count, less any that a calculated saddle before that state turns back. Otherwise it's the collisions times the chance of its likeliest reaction that leaves its central atom there. It has a range where a product can fall back or carry that atom off, or where the whole molecule, if it ignored its neighbours, would fill most sites but leaves within a second, as the further step that uses that state up takes a second or no time. Where r²SCAN+rVV10 has a by-product leave within that second, its calculated exit is the further step, and gives no range. By our own criterion the inhibitor stays where a lone molecule takes the layer's form within 100 s at 100 Pa, and then can't return to the gas within a second. A form that loses an H to a metal, or an acidic one to a bare metallic nitride's N or a metal's adsorbed O (whose hop to the metal is assumed), stays instead unless it's over 0.2 eV uphill in free energy, with that H adsorbed or gone as H₂ at 0.1 Pa, and always where we lack the H's energy. The layer is then taken to be complete, unless heat removes one of its molecules, or takes one over the top of a scission on a metal (other than a β hydrogen's), within a second, which may only thin it, and the precursor then has no rate. Nor has it where a form that wouldn't last crosses such a top, or loses one of two fragments other than H, sooner than it returns to the gas. Otherwise, where no form stays the surface is taken to be clean, though a few molecules may still break there, and where only another form does, whose layer wasn't calculated, the precursor has no rate. A layer is full by our own cut-off on what a further molecule gains, and a missing molecule's site is as it was before the inhibitor came. Further bonds, cross-links and reactions of a molecule's leftover ligands are left out, and only a few sorts of loss were searched. A form that has given off a by-product is assumed not to return, though on a hydroxylated oxide it might, by taking a neighbouring OH's proton.", "the_inhibitor's_fate": {"oxidised Mo": {"note": "These leave out its decomposition, which has no calculated rate.", "r²SCAN+rVV10": ["stays but may not fill its layer", "stays but may not fill its layer", "stays"], "rev-vdW-DF2": ["stays but may not fill its layer", "stays but may not fill its layer", "stays but may not fill its layer"], "optB88-vdW": ["stays but may not fill its layer", "stays but may not fill its layer", "stays but may not fill its layer"], "HSE06-D3(BJ)": ["stays but may not fill its layer", "stays but may not fill its layer", "stays but may not fill its layer"], "ωB97M-V": ["stays but may not fill its layer", "stays but may not fill its layer", "stays but may not fill its layer"]}, "SiO₂": {"r²SCAN+rVV10": ["is thinned by heat", "is thinned by heat", "is thinned by heat"], "rev-vdW-DF2": ["is thinned by heat", "is thinned by heat", "is thinned by heat"], "optB88-vdW": ["is thinned by heat", "is thinned by heat", "is thinned by heat"], "HSE06-D3(BJ)": ["is thinned by heat", "is thinned by heat", "is thinned by heat"], "ωB97M-V": ["is thinned by heat", "is thinned by heat", "is thinned by heat"]}}, "log10_of_the_precursor's_uptake_on_oxidised Mo_over_that_on_SiO₂": {"without the inhibitor": {"r²SCAN+rVV10": ["-1.7 to 1.0", "-1.3 to 1.5", "-1.0 to 1.5"], "rev-vdW-DF2": ["-1.5 to 1.9", "-1.1 to 2.2", "-0.9 to 2.0"], "optB88-vdW": ["-1.3 to 0.0", "-1.6 to 0.4", "-1.4 to 0.7"], "HSE06-D3(BJ)": ["-4.1 to -1.7", "-3.3 to -1.5", "-2.7 to -1.2"], "spread": [3.6, 3.7, 3.2]}}, "at_400_C": {"the inhibitor": "By r²SCAN+rVV10, on oxidised Mo the inhibitor stays but may not fill its layer, and on SiO₂ it is thinned by heat. On oxidised Mo the full layer's free energy is about 0.2 eV a cell above that of 5 of its 6 molecules, with its by-product at 0.1 Pa, so it may not fill. On oxidised Mo no rate is given for the layer's loss by heat. On SiO₂ heat removes a better-held molecule of the layer in about 10^-6 s (C₂H₃O₂* + H* → AcOH, +1.6 eV), but that uses up the acidic H, and so only thins it. What that leaves can differ from the calculated gap.", "without the inhibitor": "By r²SCAN+rVV10, on oxidised Mo the precursor is taken up by reacting (O–H* + MoCl₅ → O–MoCl₄* + HCl, with that O pulled off the face), at very roughly 10^1 s⁻¹, or at very roughly 10^4 s⁻¹ if the product of another path (MoCl₅ → MoCl₄* + Cl*), which can fall back, is used up at once. On oxidised Mo the top is no saddle, so the rate is rough. On SiO₂ the precursor is taken up by reacting (O–H* + MoCl₅ → O–MoCl₄* + HCl), at about 10^2 s⁻¹. On SiO₂ that reaction may have an easier way than the one that is given, so the rate may be too low. Its calculated uptake is left undecided between the two by r²SCAN+rVV10, rev-vdW-DF2 and optB88-vdW, but at least tenfold faster on SiO₂ by HSE06-D3(BJ). It's over 1 s⁻¹ on both by r²SCAN+rVV10, rev-vdW-DF2 and optB88-vdW."}}}